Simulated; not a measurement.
{"step": "Rh(cyclo[CCH2CH2CHCHCH2CH2CH])(acac)* → Rh(acac)* + cyclo[CCH2CH2CHCHCH2CH2CH]*", "abbreviations": {"acac": "acetylacetonate, C5H7O2"}, "face": "Rh(100)", "about": "Part of a network of reactions for the thermal atomic layer deposition of Rh on itself. The slab was cut from the crystal at rev-vdW-DF2's lattice (a = 3.811 Å), and is 7.6 Å thick, with its lowest 60% of atoms held. In rev-vdW-DF2 its surface energy is 14% above that of the lowest face that was tried, (111). In rev-vdW-DF2's tests of this slab with Cl, CO and an adatom, a finer k-mesh than the energies' moved an energy of adsorption by up to 0.01 eV (0.6%), a wider cell (where the site was the same) by 0.007 eV (0.4%), and more held layers by 0.02 eV (1.1%), where the percentages are of those energies' mean size.", "method": "Plane-wave PAW DFT in our DFT code. rev-vdW-DF2 made the structures and vibrations, from starts that learned potentials proposed, and r²SCAN+rVV10, optB88-vdW and RPBE are single points on those structures. optB88-vdW is close kin to rev-vdW-DF2, so their agreement shows little, and RPBE has no dispersion, so it binds large fragments too weakly. A star marks what is adsorbed. Each fragment is alone in its cell on a clean face, where a film that grows is crowded and rough. Energies are electronic, with no zero-point energy unless they say so. The slab is Rh125, with its lowest 75 atoms held, in a cell of 1.82 nm² by 27.5 Å, with a dipole correction. Its k-mesh is 2×2 shifted for structures and 3×3 shifted for energies, which are extrapolated from a Gaussian smearing of 0.2 eV. Each energy had a search for lower electronic states. rev-vdW-DF2's also tested for a magnet, and the other methods have spin only where it found one. Wavenumbers are with the slab held still, so by the reduced mass the stretch of a bond to one of its atoms is too low, by up to about half where that atom is much the lighter. Reactants and products are each at their lowest found, and apart, from runs that aren't among those timed here. Atoms count as bonded within 1.22 times the sum of their covalent radii plus 0.1 Å, and hollows of different stacking aren't told apart.", "search": "The learned potential PET-MAD began 64 scans, and refined the lowest. Another learned potential climbed from 32 copies of the lowest tops. DFT tried 2 of the lowest paths, and a lower one may exist. Moves between sites and conformers are taken to be faster than the step. One calculator jumped between all these structures, which is the likely cause of any warning on its trajectory's energy.", "known_errors": ["Against 15 barriers of small molecules on Ru, Rh, Ir and NiAl, derived from measurements (three are those of functionals that match molecular beams, one of them RPBE), the mean absolute error was 0.41 eV (46% of the mean size) in rev-vdW-DF2, 0.50 (55%) in r²SCAN+rVV10, 0.35 (39%) in optB88-vdW and 0.16 (18%) in RPBE. On average rev-vdW-DF2 put the 7 from the gas 0.56 eV (77%) too low, the 5 splittings on the surface 0.29 eV (31%) too low and the 3 recombinations 0.28 eV (22%) too high. In rev-vdW-DF2, 29 differences between them of over 0.2 eV (0.87 on average) were 58% off, and 86% had the right sign. So rev-vdW-DF2 missed our pass mark (0.2 eV and 25%, with differences under 50% off and 85% right in sign). RPBE met it. Trends between faces are barely tested. No measured case had a halogen, a precursor or a large ligand, or was on Mo or a silicide.", "In all 26 whole reactions that were checked against tabulated enthalpies (of metal halides, carbonyls and RuO₄), all four methods put the way from the gaseous precursor to the film too far uphill, by a mean 1.6 to 1.9 eV a molecule (47% to 57% of the mean size). Their spread doesn't show this error, and how it's shared among the steps is unknown.", "A random 162 steps were searched again on PET-MAD alone, about three times as hard and from another seed. In rev-vdW-DF2 its top was over 0.1 eV lower (about 14% of a typical barrier) in 24, and that much higher in 11. Only 10 of the lower ones were converged saddles that lead to the products, and those were at most 0.5 eV lower.", "As a test of the program alone, VASP made r²SCAN+rVV10 single points on the same structures for 1099 steps of smaller fragments without spin. Its barriers differed from our DFT code's by a mean 0.004 eV (0.6% of their mean size), and by at most 0.03."], "outcome": "The top is a saddle that was converged on DFT's forces, with a negative curvature along its mode. DFT relaxations from its two sides gave the structures before and after it. Those could stop at 0.05 eV/Å, so either may be a shelf and no true minimum. It's the highest point of a path of several stages, not all of which DFT followed.", "top_above_the_reactants_eV": {"rev-vdW-DF2": 1.46, "r²SCAN+rVV10": 1.45, "optB88-vdW": 1.45, "RPBE": 1.62, "range": "0.17 eV, 11% of their mean size (0.01 eV without RPBE)"}, "reaction_energy_eV": {"rev-vdW-DF2": 0.29, "r²SCAN+rVV10": 0.21, "optB88-vdW": 0.37, "RPBE": 0.43, "range": "0.22 eV, 68% of their mean size (0.16 eV without RPBE)", "signs": "agree"}, "rates": {"about": "By transition-state theory, at kT/h over the highest in free energy of the top and the two sides, with no tunnelling, diffusion or count of equivalent paths. Where two fragments meet, a constant is per site, and is to be multiplied by both coverages. The adsorbate's atoms vibrate harmonically on a rigid slab, with imaginary modes and those under 50 cm⁻¹ raised to that, which understates the entropy of what is loosely bound.", "°C": [200, 300, 400], "forward": {"rev-vdW-DF2_zero_point_change_to_the_top_eV": -0.13, "rev-vdW-DF2_prefactor_over_the_top_at_300_°C_per_s": "3.2e+13", "log10_rate_constant_per_s": {"rev-vdW-DF2": [-0.7, 1.9, 3.7], "r²SCAN+rVV10": [-0.7, 1.9, 3.7], "optB88-vdW": [-0.6, 1.9, 3.7], "RPBE": [-2.4, 0.4, 2.5], "range": [1.8, 1.5, 1.2], "range_without_RPBE": [0.1, 0.0, 0.0]}}, "backward": {"rev-vdW-DF2_zero_point_change_to_the_top_eV": -0.04, "rev-vdW-DF2_prefactor_over_the_top_at_300_°C_per_s": "1.6e+13", "log10_rate_constant_per_s": {"rev-vdW-DF2": [1.1, 3.3, 4.8], "r²SCAN+rVV10": [0.3, 2.6, 4.2], "optB88-vdW": [2.0, 4.0, 5.5], "RPBE": [0.9, 3.1, 4.7], "range": [1.7, 1.4, 1.3], "range_without_RPBE": [1.7, 1.4, 1.3]}}}, "in_rev-vdW-DF2": {"apart": {"Rh(cyclo[CCH2CH2CHCHCH2CH2CH])(acac)*": "Rh to 4 Rh; C to 1 Rh (×4); O to 1 Rh (×2); C to 2 Rh; H to 1 Rh", "Rh(acac)*": "Rh to 4 Rh; C to 1 Rh (×3); O to 1 Rh", "cyclo[CCH2CH2CHCHCH2CH2CH]*": "C to 2 Rh (×3); H to 1 Rh; C to 1 Rh"}, "along_the_path": {"before": {"eV_against_the_top_on_the_structures_mesh": -0.04, "parting_Rh1–C25_Å": 2.17, "bonded": "Rh to 4 Rh; C to 1 Rh (×4); O to 1 Rh; C to 2 Rh (×2); H to 1 Rh"}, "top": {"eV_against_the_top_on_the_structures_mesh": 0.0, "parting_Rh1–C25_Å": 2.47, "bonded": "Rh to 4 Rh; C to 1 Rh (×4); O to 1 Rh; C to 2 Rh (×2); H to 1 Rh"}, "after": {"eV_against_the_top_on_the_structures_mesh": -0.67, "parting_Rh1–C25_Å": 3.31, "bonded": "Rh to 4 Rh; C to 1 Rh (×5); O to 1 Rh; C to 2 Rh (×2); H to 1 Rh"}}, "at_the_top": {"bonds_to_the_slab_Å": {"Rh1–Rh(s)": [2.46, 2.5, 2.63, 2.64], "C6–Rh(s)": [2.2], "C8–Rh(s)": [2.18], "C10–Rh(s)": [2.33], "O15–Rh(s)": [2.06], "C16–Rh(s)": [2.02, 2.13], "C17–Rh(s)": [2.12, 2.43], "H18–Rh(s)": [1.89], "C27–Rh(s)": [2.23]}, "own_bonds_Å": {"C2–C6": 1.52, "Rh1–O7": 1.98, "C6–O7": 1.34, "C6–C8": 1.49, "C8–C10": 1.45, "C10–C11": 1.51, "C10–O15": 1.32, "C16–C17": 1.44, "C17–H18": 1.16, "C17–C19": 1.53, "C19–C22": 1.55, "Rh1–C25": 2.47, "C22–C25": 1.52, "C25–C27": 1.44, "C27–C29": 1.53, "C16–C32": 1.52, "C29–C32": 1.54}, "bader_charge_e": -0.71, "bader_charges_e": {"Rh1": 0.3, "C2": -0.0, "C6": 0.56, "O7": -0.99, "C8": -0.11, "C10": 0.64, "C11": 0.01, "O15": -1.04, "C16": -0.2, "C17": -0.16, "C19": 0.04, "C22": 0.05, "C25": -0.1, "C27": -0.1, "C29": 0.03, "C32": 0.04}, "work_function_eV": {"clean": 5.37, "with_it": 4.45}, "d_band_centre_of_the_bonded_atoms_when_clean_eV": -1.69, "largest_move_of_a_slab_atom_Å": 0.21, "wavenumbers_cm-1": "109i 62 70 73 88 97 125 142 145 165 168 173 174 184 189 191 210 254 271 283 298 304 314 321 372 386 411 420 466 467 500 529 568 603 613 630 677 720 770 790 805 813 833 846 854 918 926 934 951 962 975 989 1001 1005 1035 1090 1091 1119 1142 1152 1159 1167 1188 1215 1218 1262 1266 1285 1286 1297 1317 1317 1333 1337 1353 1371 1382 1390 1396 1400 1410 1411 1414 1438 2232 2747 2800 2850 2862 2863 2880 2893 2896 2906 2912 2924 2949 2953 2962 2975 3007 3019", "structure_Å": "Rh1 0.00 0.00 1.70; C2 -3.33 -1.36 2.76; H3 -3.42 -0.27 2.70; H4 -3.50 -1.67 3.81; H5 -4.15 -1.84 2.16; C6 -1.95 -1.82 2.32; O7 -0.98 -1.16 2.98; C8 -1.81 -3.29 2.15; H9 -2.71 -3.83 2.49; C10 -0.60 -4.08 2.21; C11 -0.66 -5.43 2.89; H12 -1.66 -5.89 2.85; H13 -0.39 -5.29 3.95; H14 0.08 -6.12 2.45; O15 0.61 -3.58 2.03; C16 5.15 1.50 1.67; C17 4.12 2.49 1.81; H18 4.53 3.57 1.69; C19 3.02 2.47 2.87; H20 2.15 2.97 2.41; H21 3.33 3.13 3.71; C22 2.52 1.14 3.50; H23 1.58 1.40 4.01; H24 3.22 0.85 4.30; C25 2.26 -0.11 2.69; H26 1.43 -0.72 3.11; C27 3.32 -0.97 2.22; H28 3.01 -2.03 2.25; C29 4.74 -0.83 2.77; H30 5.40 -1.54 2.21; H31 4.73 -1.23 3.81; C32 5.44 0.54 2.81; H33 5.20 1.07 3.75; H34 6.52 0.36 2.84; Rh(s) -1.56 1.37 0.07; Rh(s) -1.67 -1.36 0.19; Rh(s) 1.12 1.46 0.01; Rh(s) 1.12 -1.32 -0.05; Rh(s) -1.62 -4.06 0.12; Rh(s) 1.12 -4.00 0.08; Rh(s) 6.47 1.42 0.13; Rh(s) 3.75 1.34 0.07; Rh(s) 3.78 4.12 0.04; Rh(s) 3.75 -1.30 0.05"}}, "notes": ["Whatever has over nine atoms other than H is in a wider cell than the rest. Each energy is taken against its own cell's clean slab."], "run_times": ["a search for a fragment's poses with the learned potential PET-MAD (159 atoms): 1,903 s on 16 vCPUs (AMD EPYC).", "a search for a step's saddles with the learned potential PET-MAD (159 atoms): 8,858 s on 16 vCPUs (Intel Xeon).", "rev-vdW-DF2 search for a saddle and its ends in our DFT code, with the learned potential PET-MAD choosing the steps (159 atoms): 2,584 s on 16 vCPUs (AMD EPYC).", "rev-vdW-DF2 relaxation of a slab in our DFT code (125 atoms): 209 s on 16 vCPUs (Intel Xeon).", "a run of our DFT code that needed more memory, 2 runs (125 to 159 atoms): 326 to 1,071 s each on 16 vCPUs (Intel Xeon).", "rev-vdW-DF2 single point on a slab in our DFT code, with a search for lower electronic states, 2 runs (125 to 159 atoms): 662 to 957 s each on 32 vCPUs (Intel Xeon).", "r²SCAN+rVV10 single point on a slab in our DFT code, with a search for lower electronic states, 2 runs (125 to 159 atoms): 510 to 551 s each on 16 vCPUs (AMD EPYC, Intel Xeon).", "optB88-vdW single point on a slab in our DFT code, with a search for lower electronic states, 2 runs (125 to 159 atoms): 204 to 224 s each on 16 vCPUs (AMD EPYC).", "RPBE single point on a slab in our DFT code, with a search for lower electronic states, 2 runs (125 to 159 atoms): 101 to 300 s each on 16 vCPUs (AMD EPYC, Intel Xeon).", "rev-vdW-DF2 single point on a slab in our DFT code, with a search for lower electronic states (125 atoms): 273 s on 16 vCPUs (Intel Xeon).", "searches for saddles and their ends with a learned potential, and not DFT (159 atoms): 30 s on one shared H100.", "rev-vdW-DF2 force constants of an adsorbate by finite differences in our DFT code, 6 runs (159 atoms): 1,541 to 7,101 s each on 16 vCPUs (AMD EPYC, Intel Xeon)."]}